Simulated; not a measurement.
{"formula": "Ba3Zn4Al2", "space_group": "C2/m", "property": "optical response and colour of a metal", "method": {"name": "r²SCAN", "program": "dft", "known_error": "In our tests on 21 metals, its reflectance near 633 nm missed the measured one by 4 percentage points in the median, but by 19 to 28 in copper, TiN and AuAl₂, and in an earlier test by 38 in VN."}, "notes": ["The spectrum is that of independent particles, without local fields or spin–orbit coupling. The free electrons' damping isn't calculated, but taken as 0.1 eV. The transitions between bands are smeared by 0.1 eV, and their lifetimes, which would smooth peaks and dips, are left out.", "A reflectance is a flat surface's at normal incidence, and the colour is that of its mirror reflection in daylight. They and ε are means over polarisations. The film is free-standing and has that mean ε, and the sunlight is AM1.5G. The sphere is far smaller than the wavelength, and a value for a range is a mean over photon energy. The dip is the lowest clear local minimum from 390 to 750 nm, and its place is only rough.", "The lowest plasmon is taken as the first energy at which ε₁ rises through zero with an ε₂ under 2, or under 5 if that zero is sharp. The strongest peak of energy loss can lie far higher. Over 8 eV ε₁ often grazes zero, so the plasmon can be many eV wide, and another zero could have counted. Its energy hasn't been tested against measurement."], "values": {"unscreened_plasma_energy_of_free_electrons_eV": 3.06, "least_unscreened_plasma_energy_over_polarisations_eV": 1.94, "polarisation_of_plasmon_and_onset": "in the direction in which the crystal conducts best", "lowest_plasmon_eV": 9.47, "interband_onset_eV": null, "reflectance_percent": {"450 nm": 47, "550 nm": 49, "633 nm": 56, "650 nm": 56}, "permittivity_at_633_nm": {"ε1": -4.8, "ε2": 12}, "dip_in_reflectance": {"wavelength_nm": 490, "reflectance_percent": 44}, "interband_ε2": {"0.5 eV": 69, "0.75 eV": 39, "1 eV": 28, "1.25 eV": 25, "1.5 eV": 20, "2 eV": 11, "3 eV": 12, "5 eV": 4.5}, "plasmonic_quality_−ε1/ε2_at_633_nm": 0.41, "colour_CIELAB": {"L*": 76, "a*": 6, "b*": 3, "C*": 7}, "sunlight_absorbed_by_an_opaque_piece_percent": 43, "daylight_through_a_10_nm_film_percent": 40, "width_of_hyperbolic_range_eV": 0.0, "absorption_of_a_small_sphere_in_water_um2_per_um3": {"400 to 700 nm": 20, "700 to 1350 nm": 5.9}, "mean_interband_ε2_from_800_to_2500_nm": 34}, "structure": {"cell": {"a": 12.073, "b": 4.442, "c": 9.583, "beta": 100.72}, "sites": [["Ba", "2a", 0, 0, 0], ["Ba", "4i", 0.3896, 0, 0.6122], ["Zn", "4i", 0.1171, 0, 0.6771], ["Zn", "4i", 0.2673, 0, 0.9278], ["Al", "4i", 0.3085, 0, 0.2098]], "relaxed_in": "r²SCAN", "starting_structure": "a calculated one from the Alexandria database"}, "ground_state": {"method": "r²SCAN", "program": "dft", "energy_above_hull_meV_per_atom": 12, "magnetic_order": "none"}, "notes_on_the_results": {"notes": ["The free electrons' plasma energy is 3.06 eV (3.9 along b, 3.0 at 35° from c and 1.9 at 24° from a). The plasmon is given for light polarised in the direction in which the crystal conducts best. With the transitions between bands, the lowest plasmon lies at 9.47 eV, where that polarisation's ε₁ rises through zero and ε₂, with the free electrons' part, is 0.44.", "Up to 8 eV, the mean ε₂ of the transitions between bands has a local peak of 13 at 2.9 eV. For light polarised in the direction in which the crystal conducts best, the ε₂ of the transitions between bands is already over 1 at 0.3 eV, the lowest energy that is looked at, so no onset is given. A clear window, in which it stays under 1 just above the plasmon, is looked for only where the plasmon lies under 5 eV.", "At 633 nm, by axis, ε is −10 + 14i along b, −9.8 + 11i at 38° from c and 5.6 + 9.7i at 28° from a. Depending on the polarisation, the reflectance runs from 36 to 67%, a contrast of 31 points.", "The absorption of a small sphere of it in water has no strong, clear peak between 0.5 and 5 eV, but rises to 140 μm² per μm³ by 5 eV. The sphere's plasmon needs ε₁ near −3.5 and a small ε₂.", "From 0.86 eV to 3.93 eV, ε₁ is negative for one polarisation and positive for another. But to count as hyperbolic it has to be larger in size than ε₂ in both, and no such range is 0.05 eV wide. Within that stretch it comes nearest at 2.21 eV, where ε is −5.5 + 8.5i at 37° from c and 5.9 + 9.2i at 26° from a."]}, "run_times": {"this_property": ["r²SCAN single point with independent-particle optics (9 atoms, 240 k-points, 127 bands, k·p interpolation between the k-points): 99 s on 4 vCPUs (AMD EPYC)."]}}